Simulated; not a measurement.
{"formula": "SrCa2Al9", "space_group": "R-3m", "property": "orbital make-up of the electronic states", "method": {"name": "r²SCAN, with Löwdin's projections of the states", "program": "our DFT code", "known_error": "In our tests on 61 crystals, our DFT code and VASP agreed within 0.05 eV on a centre and 1 point on a share nine times in ten, but another choice of orbitals often changes a share by 10 to 60% of itself, and typically moves a centre by 0.1 eV, or by 0.3 for an early metal's d and 0.7 for a metal's p."}, "notes": ["Our DFT code projects the states on free atoms' orbitals, made orthogonal by Löwdin's method, and our own script averages over energy, so counts and shares are approximate.", "A shell's centre is the mean energy of the middle 80% of its filled states, over all its element's atoms, and its marks are the means around their 10% and 90% points. Its count includes its share of the bonds, so a formally empty shell has one too.", "Energies are from the Fermi level, and states are counted down to −17 eV. A shell may have gaps between its marks, so its centre is a mean and needn't be a level. Weight in a distant band can pull a mark far out, and the centre too.", "Densities of states are of both spins, and are converged to about 5%, except beside narrow peaks and in dips. Those at the Fermi level are averaged over about 0.1 eV, so beside a steep edge they take in its tail.", "The rest of the states lies in shells that aren't named, such as most elements' outer s, or in no orbital, as between the atoms. Most metals' empty p shells aren't projected on, so their neighbours' counts and shares take in part of that weight.", "The empty d shells of Sr and Ca are projected on for the shares, and not for the counts.", "The d shells of Sr and Ca are wide enough to take in part of the neighbours' states, so their weight at the Fermi level can be too high."], "structure": {"cell": {"a": 5.699, "c": 26.63}, "sites": [["Sr", "3a", 0, 0, 0], ["Ca", "6c", 0, 0, 0.1424], ["Al", "3b", 0, 0, 0.5], ["Al", "6c", 0, 0, 0.3355], ["Al", "18h", 0.1634, 0.8366, 0.2506]], "relaxed_in": "r²SCAN", "starting_structure": "a calculated one from the Alexandria database"}, "values": {"filled_shells": {"Al 3p": {"electrons_per_atom": 2.4, "centre_eV": -3.28, "lower_mark_eV": -7.4, "upper_mark_eV": -0.7}}, "states_at_the_fermi_level_per_eV_per_atom": 0.43, "mean_states_per_eV_per_atom_in_ranges_from_the_fermi_level": {"−1.5 to 0 eV": 0.38, "−0.3 to 0 eV": 0.41, "0 to 0.3 eV": 0.45, "0 to 1.5 eV": 0.43}, "shares_at_the_fermi_level_percent": {"Al 3p": 53, "Ca 3d": 13, "Sr 4d": 9, "the rest": 24}, "states_at_the_fermi_level_per_eV_per_atom_of_its_element": {"Sr 4d": 0.48, "Ca 3d": 0.34, "Al 3p": 0.31}}, "ground_state": {"method": "r²SCAN", "program": "our DFT code", "energy_above_hull_meV_per_atom": 22, "magnetic_order": "none"}, "notes_on_the_results": {"notes": ["Within 1.5 eV of the Fermi level the density of states, per eV and atom and averaged over about 0.1 eV, is highest (0.54) at +1.45 eV. Within 1.5 eV of the Fermi level it is lowest (0.31) at +0.45 eV."]}, "run_times": {"this_property": ["Our DFT code, r²SCAN single point with density of states, 2 runs (12 atoms, 8×8×8 k-mesh, 14×14×14 k-mesh for the density of states): 25 s each on 16 vCPUs (AMD EPYC).", "Of these, the runs added for the analysis of the shells (methods run: r²SCAN) used 6.7 vCPU-minutes.", "Of these, the runs added for the analysis of the Fermi level (methods run: r²SCAN) used 6.7 vCPU-minutes.", "A calculation may also rest on runs that weren't added for it."]}}